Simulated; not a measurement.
{"formula": "Mg14NiCu", "space_group": "Amm2", "property": "relaxed structure and formation energy", "method": {"name": "r²SCAN", "program": "dft", "known_error": "On alloys and other crystals with few anions or none in our tests, it missed measured formation enthalpies by 0.05 eV per atom and volumes by 1.5% on average. Its competing phases and elements may have used any of our builds. Put on one zero, their energies agreed within 0.13 meV per atom in nine of ten, but about one magnetic run in fifty ended in another state."}, "notes": ["A learned potential took the relaxation's first steps, and DFT finished it. No distortion of lower symmetry was looked for, except any that an order of spins or orbitals brings, so the crystal may be unstable against one.", "The hull is built from a list of measured and predicted phases of these elements, in the same method. Most of those were relaxed by a learned potential and then loosely by DFT, which in a few left the potential's cell as it was.", "In our tests the cohesive energies of 22 transition metals missed by 0.4 eV per atom on average, and a compound carries its elements' errors in proportion.", "The states at the Fermi level are averaged over about 0.1 eV.", "A label such as Mg1 counts that element's sites, in the structure's order.", "The formation energy is relative to hcp Mg, ferromagnetic fcc Ni and fcc Cu.", "The relaxed crystal is itself among the listed phases, one from the Materials Project."], "caution": "Some of these results are doubtful; see the notes after them.", "values": {"formation_energy_eV_per_atom": 0.034, "energy_above_hull_meV_per_atom": 76, "cohesive_energy_eV_per_atom": 2.0, "band_gap_eV": 0.0, "states_at_fermi_level_per_eV_per_atom": 0.33, "unenhanced_sommerfeld_coefficient_mJ_per_K2_per_mol_of_atoms": 0.77, "density_g_per_cm3": 2.34, "volume_Å3_per_atom": 20.48, "magnetic_order": "none", "dimensions_of_bonding": 3, "is_polar": true, "nearest_neighbours_Å": {"Mg–Ni": 2.7, "Mg–Cu": 2.73, "Mg–Mg": 2.93}, "neighbours": {"Mg1 and Mg2": "12 Mg at 3.03 to 3.33 Å [anticuboctahedron]", "Mg3": "11 Mg at 2.96 to 3.18 Å and 1 Cu at 3.00 Å [anticuboctahedron]", "Mg4": "11 Mg at 2.93 to 3.20 Å and 1 Ni at 2.94 Å [anticuboctahedron]", "Mg5": "12 Mg at 3.03 to 3.39 Å [anticuboctahedron]", "Mg6": "2 Ni at 2.70 and 3.49 Å, 2 Cu at 2.75 and 3.43 Å and 8 Mg at 2.93 to 3.21 Å", "Mg7": "1 Ni at 2.72 Å, 1 Cu at 2.73 Å and 10 Mg at 3.01 to 3.39 Å", "Ni": "10 Mg (8 at 2.70 to 2.94 and 2 at 3.49 Å) and 2 Cu at 3.18 Å [distorted anticuboctahedron]", "Cu": "10 Mg (8 at 2.73 to 3.00 and 2 at 3.43 Å) and 2 Ni at 3.18 Å [distorted anticuboctahedron]"}, "lowest_mixture_of_other_formulas": [{"formula": "Mg", "share_of_atoms": 0.625}, {"formula": "Mg4NiCu", "space_group": "P6_222", "share_of_atoms": 0.375, "formation_energy_eV_per_atom": -0.113, "structure_is_from": "the Materials Project"}], "energy_above_that_mixture_meV_per_atom": 76}, "structure": {"cell": {"a": 9.746, "b": 6.367, "c": 10.564}, "sites": [["Mg", "2a", 0, 0, 0], ["Mg", "2a", 0, 0, 0.5], ["Mg", "4c", 0.2498, 0, 0.1752], ["Mg", "4c", 0.2525, 0, 0.6742], ["Mg", "4d", 0, 0.2492, 0.7556], ["Mg", "4e", 0.5, 0.248, 0.7221], ["Mg", "8f", 0.2898, 0.2462, 0.4329], ["Ni", "2b", 0.5, 0, 0.5153], ["Cu", "2b", 0.5, 0, 0.0102]], "relaxed_in": "r²SCAN", "before_relaxation": {"source": "a calculated one from the Alexandria database", "space_group": "Amm2", "cell": {"a": 9.881, "b": 6.284, "c": 10.723}, "sites": [["Mg", "2a", 0, 0, 0], ["Mg", "2a", 0, 0, 0.5002], ["Mg", "4c", 0.25, 0, 0.1707], ["Mg", "4c", 0.2534, 0, 0.6697], ["Mg", "4d", 0, 0.2492, 0.7561], ["Mg", "4e", 0.5, 0.2487, 0.7231], ["Mg", "8f", 0.2903, 0.2465, 0.4283], ["Ni", "2b", 0.5, 0, 0.5153], ["Cu", "2b", 0.5, 0, 0.0103]]}}, "notes_on_the_results": {"notes": ["Learned potentials relaxed some other structures of this formula and put them higher, and DFT didn't calculate them, so one may still be lower. The nearest is in space group P-6m2, and is estimated to lie about 10 meV per atom higher.", "No lower state came from starting with parallel or opposed spins."]}, "run_times": {"relaxation_and_ground_state": ["The learned potential PET-OMat, first guess at the structure, which DFT may not use (16 atoms): 7 s on 4 vCPUs (AMD EPYC).", "r²SCAN single point, 4 runs (16 atoms): from 21 s (96 k-points, light settings) to 37 s (32 k-points, spin-polarised) on 4 vCPUs (Intel Xeon), summing to 1.9 min.", "r²SCAN single point, 7 runs: from 23 s (16 atoms, 108 k-points, spin-polarised, light settings) to 70 s (16 atoms, 847 k-points) on 16 vCPUs (Intel Xeon), summing to 5.3 min.", "r²SCAN relaxation, 2 runs (16 atoms, 5 steps): 22 s (120 k-points) and 45 s (847 k-points) on 16 vCPUs.", "r²SCAN single point with band energies (16 atoms, 144 k-points, bands at 133 k-points): 40 s on 16 vCPUs (Intel Xeon).", "Together these used 2.0 vCPU-hours."]}}